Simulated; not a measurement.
{"formula": "MgMn2Sb4O12", "space_group": "P1", "property": "Mössbauer parameters", "of": {"nucleus": "121Sb"}, "method": {"name": "r²SCAN", "program": "dft", "known_error": "In our tests its isomer shifts missed 16 measured ones by 0.5 mm/s on average, and its quadrupole couplings missed 83 measured ones of various elements, three of them Sb's, by 10% in the median."}, "notes": ["The parameters are for atoms at rest. Velocities are for the γ ray of 37.13 keV. They are calculated without the U, on the structure and in the magnetic order that r²SCAN+U gave. The coupling is eQVzz, for the ground level's tabulated quadrupole moment Q of −543 mb (Stone, IAEA, INDC(NDS)-0833, 2021). A site's number counts its element's sites in the structure's order.", "The hyperfine field rests on the calculated magnetic order, leaves out its orbital and dipolar parts, and isn't given as a value. At Sb in Pd₂MnSb it was 15% too large (Phys. Rev. C 13, OSTI 7362589).", "The isomer shift is against InSb, from the density at the nucleus by a straight line that is fitted to the measured shifts of 16 sites. In our tests that line put InSb itself at +0.47 mm/s, and not at zero. How well it ranks similar crystals hasn't been tested.", "Spin–orbit coupling is left out, which can move the gradients at and beside Sb. In our tests it moved some heavy elements' by next to nothing, and Bi's in Bi₂Se₃ by over half.", "The gradients are those of the magnetic state, whose order, uneven filling of the orbitals or slight distortion can give a site a gradient or an asymmetry that the structure's symmetry forbids.", "Where the asymmetry is near 1, the signs and Vzz's axis say little.", "The remaining notes are on the crystal's structure and ground state.", "In our tests on oxides, the gap in r²SCAN with a U missed measured ones by 0.5 eV on average, and was about as often too wide as too narrow.", "r²SCAN+U can choose the wrong magnetic order, or give one to a crystal that really has none."], "caution": "Some of these results are doubtful; see the notes after them.", "values": {"sites": {"Sb1": {"isomer_shift_mm_per_s": 7.38, "quadrupole_coupling_mm_per_s": 5.91, "Vzz_1e21_V_per_m2": -13.5, "asymmetry": 0.94, "Vzz_axis": "towards a neighbouring O", "contact_hyperfine_field_T": null}, "Sb2": {"isomer_shift_mm_per_s": 7.39, "quadrupole_coupling_mm_per_s": 4.17, "Vzz_1e21_V_per_m2": -9.51, "asymmetry": 0.59, "Vzz_axis": "at 22° to its shortest bond (to O)", "contact_hyperfine_field_T": null}, "Sb3": {"isomer_shift_mm_per_s": -7.57, "quadrupole_coupling_mm_per_s": 5.89, "Vzz_1e21_V_per_m2": 13.4, "asymmetry": 0.98, "contact_hyperfine_field_T": null}, "Sb4": {"isomer_shift_mm_per_s": 7.27, "quadrupole_coupling_mm_per_s": -5.48, "Vzz_1e21_V_per_m2": 12.5, "asymmetry": 0.05, "Vzz_axis": "at 87° to its shortest bond (to O)", "contact_hyperfine_field_T": null}}, "mean_isomer_shift_mm_per_s": 3.62}, "structure": {"cell": {"a": 6.367, "b": 6.115, "c": 6.918, "alpha": 71.71, "beta": 77.4, "gamma": 87.8}, "sites": [["Mg", "1a", -0.0069, -0.0212, 0.0218], ["Mn", "1a", 0.0669, 0.4149, 0.4944], ["Mn", "1a", 0.5996, 0.2929, 0.8404], ["Sb", "1a", 0.0235, 0.4808, 0.9946], ["Sb", "1a", 0.3272, 0.8578, 0.6644], ["Sb", "1a", 0.4313, 0.7499, 0.1636], ["Sb", "1a", 0.6779, 0.1714, 0.3521], ["O", "1a", 0.0149, 0.8086, 0.8036], ["O", "1a", -0.0007, 0.1691, 0.2211], ["O", "1a", 0.0621, 0.6417, 0.1903], ["O", "1a", 0.2609, 0.7337, 0.4538], ["O", "1a", 0.3512, 0.1792, 0.462], ["O", "1a", 0.3409, 0.5302, 0.8608], ["O", "1a", 0.3467, 0.9951, 0.9], ["O", "1a", 0.6448, 0.0138, 0.1333], ["O", "1a", 0.6387, 0.8637, 0.5613], ["O", "1a", 0.7033, 0.4518, 0.0978], ["O", "1a", 0.7379, 0.3285, 0.534], ["O", "1a", 0.9775, 0.3071, 0.8151]], "relaxed_in": "r²SCAN+U (U = 1.7 eV on Mn)", "starting_structure": "a calculated one from the Materials Project"}, "ground_state": {"method": "r²SCAN+U", "program": "dft", "energy_above_hull_meV_per_atom": 130, "magnetic_order": "ferrimagnetic"}, "notes_on_the_results": {"notes": ["At Sb1 the calculation gives a contact hyperfine field of size 9.5 T.", "At Sb2 the calculation gives a contact hyperfine field of size 1.0 T.", "At Sb3 the asymmetry is so near 1 that the quadrupole coupling and Vzz have no sign.", "At Sb3 the calculation gives a contact hyperfine field of size 5.1 T.", "At Sb4 the calculation gives a contact hyperfine field of size 1.9 T.", "By Löwdin's projections, Sb1's valence shell holds 1.02 s and 1.81 p electrons, of which the p orbital along the axis of Vzz holds 0.62 electrons, and the two across it 0.59 each on average; Sb3's valence shell holds 1.80 s and 1.75 p electrons, of which the p orbital along the axis of Vzz holds 0.67 electrons, and the two across it 0.54 each on average; Sb4's valence shell holds 1.03 s and 1.79 p electrons, of which the p orbital along the axis of Vzz holds 0.58 electrons, and the two across it 0.60 each on average. These counts move charge from anions to cations, so they compare only between sites with like neighbours, and to about 0.03 electron. In our tests an imbalance of under 0.2 electron followed the gradient poorly. In a few test crystals an s electron was worth about −19 mm/s of shift, and a p electron +1.", "The remaining notes are on the crystal's structure and ground state.", "The crystal's relaxation moved far from the starting structure.", "Another structure of this formula, one from the Materials Project in space group P1 too but with its atoms arranged differently, lies 12 meV per atom below the crystal.", "Its opposed Mn moments are equal, as in an antiferromagnet, and it counts as ferrimagnetic only because no symmetry relates their sites."]}, "run_times": {"this_property": ["r²SCAN single point, 2 runs (19 atoms, spin-polarised): 12 s (36 k-points) and 38 s (150 k-points) on 16 vCPUs (AMD EPYC).", "r²SCAN single point with electric field gradients (19 atoms, 150 k-points, spin-polarised): 50 s on 16 vCPUs (AMD EPYC).", "r²SCAN single point (19 atoms, 150 k-points, spin-polarised): 60 s on 16 vCPUs (AMD EPYC).", "Together these used 43 vCPU-minutes."]}}